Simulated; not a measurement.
{"formula": "Rb6CaTe4", "space_group": "P6_3mc", "property": "electric field gradients and quadrupole couplings", "method": {"name": "r²SCAN+rVV10", "program": "dft", "known_error": "In our tests on 74 crystals, 83 quadrupole couplings of various elements lay typically 10% from the measured ones, and within 25% four times in five, though small ones can be far off."}, "notes": ["The gradients are for atoms at rest. Vzz is the tensor's principal value of largest size. A coupling is the size of eQVzz/h, for the isotope's tabulated quadrupole moment Q (Stone, IAEA, INDC(NDS)-0833, 2021). A site's number counts its element's sites in the structure's order.", "Spin–orbit coupling is left out, which can move the gradients at and beside Te. In our tests it moved some heavy elements' by next to nothing, and Bi's in Bi₂Se₃ by over half.", "The remaining notes are on the crystal's structure and ground state.", "The gap in r²SCAN+rVV10 is typically 20 to 30% too narrow, by our tests.", "With spin–orbit coupling a gap in r²SCAN+rVV10 is usually too narrow, so it needn't be nearer the real one than the gap without."], "caution": "Some of these results are doubtful; see the notes after them.", "structure": {"cell": {"a": 11.677, "c": 8.559}, "sites": [["Rb", "6c", 0.1484, 0.8516, 0], ["Rb", "6c", 0.4755, 0.5245, 0.3076], ["Ca", "2b", "1/3", "2/3", 0.6843], ["Te", "2b", "1/3", "2/3", 0.039], ["Te", "6c", 0.1897, 0.8103, 0.5822]], "relaxed_in": "r²SCAN+rVV10", "starting_structure": "a guess, made by putting other elements into another crystal's structure, and relaxing or resizing it with learned potentials"}, "values": {"sites": {"Rb1": {"Vzz_1e21_V_per_m2": 3.17, "asymmetry": 0.96, "Vzz_axis": "at 84° to its shortest bond (to Te)", "isotope": "87Rb", "quadrupole_coupling_size_MHz": 10.2, "highest_NQR_line_MHz": 5.85}, "Rb2": {"Vzz_1e21_V_per_m2": -1.9, "asymmetry": 0.41, "Vzz_axis": "at 78° to its shortest bond (to Te)", "isotope": "87Rb", "quadrupole_coupling_size_MHz": 6.14, "highest_NQR_line_MHz": 3.16}, "Ca": {"Vzz_1e21_V_per_m2": 0.33, "asymmetry": 0.0, "isotope": "43Ca", "quadrupole_coupling_size_MHz": 0.329, "highest_NQR_line_MHz": 0.071}, "Te1": {"Vzz_1e21_V_per_m2": -4.9, "asymmetry": 0.0}, "Te2": {"Vzz_1e21_V_per_m2": -1.67, "asymmetry": 0.57}}}, "ground_state": {"method": "r²SCAN+rVV10", "program": "dft", "energy_above_hull_meV_per_atom": 0, "magnetic_order": "none"}, "notes_on_the_results": {"notes": ["Where the asymmetry is near 1, Vzz's sign and axis say little."]}, "run_times": {"this_property": ["r²SCAN+rVV10 single point with electric field gradients (22 atoms, 80 k-points): 25 s on 16 vCPUs (Intel Xeon)."]}}